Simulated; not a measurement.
{"formula": "Nb2O5", "space_group": "C2/m", "property": "point defect", "of": {"defect": "O vacancy", "site": ["O", "4i", 0.3041, 0, 0.7764]}, "method": {"name": "HSE06 supercell at one k-point, with the atoms relaxed from where r²SCAN left them after a search in PBEsol, and corrected for its size, with r²SCAN's changes of energy in a larger supercell of 336 atoms", "program": "VASP 6.6.1, with our DFT code for the band gap and the permittivities, and pydefect 0.10.1 for the correction", "known_error": "Seven anion vacancies' levels were 0.5 eV from measured ones on average; those tests had no larger supercell and no relaxation in the hybrid."}, "notes": ["An element's sites are numbered in the order in which the structure lists them.", "In such a compound of Nb, HSE06's gap may be too wide as well as too narrow, and the levels' depths err with it.", "The remaining notes are on the crystal's structure and ground state.", "The gap in r²SCAN is typically 20 to 30% too narrow, by our tests."], "caution": "Some of these results are doubtful; see the notes after them.", "structure": {"cell": {"a": 28.752, "b": 3.8, "c": 17.712, "beta": 125.08}, "sites": [["Nb", "4i", 0.0203, 0, 0.3707], ["Nb", "4i", 0.0613, 0, 0.1015], ["Nb", "4i", 0.0751, 0, 0.9024], ["Nb", "4i", 0.1122, 0, 0.6332], ["Nb", "4i", 0.1548, 0, 0.3714], ["Nb", "4i", 0.2079, 0, 0.9021], ["Nb", "4i", 0.2476, 0, 0.6325], ["Nb", "4i", 0.3417, 0, 0.8994], ["O", "4i", 0.015, 0, 0.9403], ["O", "4i", 0.0246, 0, 0.7828], ["O", "4i", 0.0522, 0, 0.6481], ["O", "4i", 0.0652, 0, 0.5004], ["O", "4i", 0.0919, 0, 0.3687], ["O", "4i", 0.102, 0, 0.2238], ["O", "4i", 0.1298, 0, 0.0742], ["O", "4i", 0.1447, 0, 0.9132], ["O", "4i", 0.1689, 0, 0.7802], ["O", "4i", 0.1875, 0, 0.6371], ["O", "4i", 0.2082, 0, 0.5012], ["O", "4i", 0.23, 0, 0.3581], ["O", "4i", 0.2734, 0, 0.0615], ["O", "4i", 0.2855, 0, 0.9148], ["O", "4i", 0.3041, 0, 0.7764], ["O", "4i", 0.3311, 0, 0.6404], ["O", "4i", 0.3764, 0, 0.3557], ["O", "4i", 0.4114, 0, 0.0551], ["O", "4i", 0.4255, 0, 0.9113], ["O", "4i", 0.4808, 0, 0.6472]], "relaxed_in": "r²SCAN", "starting_structure": "a calculated one from the Materials Project"}, "values": {"host_band_gap_eV": 3.14, "stable_charges": [2, 1, 0], "further_charges_may_be_stable": true, "transition_levels": [{"charges": "+2/+1", "above_valence_band_eV": 2.63, "below_conduction_band_eV": 0.51}, {"charges": "+1/0", "above_valence_band_eV": null, "below_conduction_band_eV": null}], "capture_of_a_carrier": {"charge_before": 1, "captures": "hole", "zero_phonon_line_eV": 2.63, "relaxation_energy_eV": 1.13, "mean_phonon_energy_meV": 83, "huang_rhys_factor": 13.6, "classical_barrier_to_nonradiative_capture_eV": 0.5, "emission_peak_if_radiative_eV": 1.5, "emission_width_at_300_K_eV": 0.75}}, "ground_state": {"method": "r²SCAN", "program": "our DFT code", "energy_above_hull_meV_per_atom": 0, "magnetic_order": "none"}, "notes_on_the_results": {"notes": ["By its imaginary polar vibration the perfect crystal would distort at 0 K, and these numbers are for the undistorted form.", "Charges from +2 to 0 were calculated, in a supercell of 168 atoms whose images lie 11.4 Å apart. There, at one mean-value k-point, away from Γ, VASP relaxed 16 defect structures with PBEsol, and then, with r²SCAN, the best at each charge that the defect held. A relaxation stops, often at its first step in the second functional, once it is predicted to gain under 4 meV more in the first or 8 meV in the second, and that gain is counted. One that runs out of steps may have up to 50 meV left. The size correction (after Kumagai and Oba) uses a static permittivity taken as 25 to over 200 by axis. In our DFT code's perturbation theory with r²SCAN a polar vibration is imaginary, at 83i cm⁻¹, so the crystal has no static permittivity of its own, and that vibration is taken as real and very soft. Each of three sites of O had its own search through the charges. The numbers here are for the site O15, on which the defect costs least in r²SCAN, to within 0.1 eV, in mid-gap. Of the 20 sites that O has, only three were calculated.", "VASP then relaxed the perfect cell and two of the defect's structures in HSE06, on the same lattice. The perfect cell's atoms moved by up to 0.17 Å, which gained 0.39 eV, and the defect's structures were given the same moves beforehand. The valence-band top is the perfect cell's highest level, moved by r²SCAN's step from its k-point to the true top. The gap of 3.14 eV is HSE06's by our DFT code on r²SCAN's structure, plus the 0.10 eV by which relaxing widened it at the cell's k-point.", "With r²SCAN, VASP also relaxed the states that are stable or nearly so in a larger supercell, of 336 atoms whose images lie 17.2 Å apart, and corrected them likewise. That changed their energies by +0.09 eV at +2 and 0.00 eV at +1. HSE06 wasn't run in that cell, and its energies at those charges are given the same changes.", "As the Fermi level rises through the gap, the defect's charge goes from +2 to +1, then 0. (+2/+1) lies 2.63 eV above the valence-band top and 0.51 eV below the conduction-band bottom. (+1/0) isn't settled: at a charge of 0, a further electron may well be held like the one before it, but this method can't show by how much. It isn't known whether the defect can turn negative.", "Counting from the valence-band top, the study from r²SCAN's energies, in HSE06's gap of 3.04 eV on r²SCAN's structure, has (+2/+1) at 2.30 eV; (+1/0) not settled. That study's energy at a charge of +1 isn't plain r²SCAN's, whose self-interaction tends to spread a carrier. The trapped electron's energy is taken from its orbital, as calculated in the same structure without that carrier.", "At a charge of +2, its 2 nearest Nb (at first 1.78 to 2.10 Å away) move by 0.2 to 0.4 Å outwards. At a charge of +1, with one unpaired electron and 85% of the atoms' spin on one Nb, its 2 nearest Nb (at first 1.78 to 2.10 Å away) move about 0.25 Å outwards.", "The defect's own relaxation in HSE06 gained 0.09 eV at +2 and 0.06 eV at +1. With self-interaction taken out, the study in r²SCAN traps an electron 0.75 eV from the conduction-band bottom, at a charge of +1. Methods can differ by half an eV or more on such a carrier, even on one structure.", "At a charge of +1 the defect can capture a hole from the valence-band top, which frees 2.63 eV. The atoms then move, by 2.5 amu^½ Å in mass-weighted distance, and give 1.13 eV to phonons, so the emission peaks at 1.50 eV. Of that relaxation, 0.29 eV is the correction for the cell's size, mostly for the ions' polarisation beyond it. The motion and its forces are only those within the cell. By the forces that set off that motion, the phonons' mean energy is 83 meV, and so the Huang–Rhys factor is 14. That makes the band 0.72 eV wide at half its height in the cold, and 0.75 eV at 300 K. The two states' parabolas cross 0.50 eV up, which is the classical barrier to capture without light. Any error in HSE06's gap passes into these energies. Stiff modes rule the phonons' mean energy, so the Huang–Rhys factor is a lower bound. In our one test, HSE06 put the emission of C in GaN 0.6 eV too low.", "The levels on the other sites are only for information, and are from r²SCAN's energies in the first supercell, counted from HSE06's valence-band top. On O2 it costs 0.48 eV more in mid-gap, and has (+2/+1) at 2.27 eV; (+1/0) not settled. On O7 it costs 2.81 eV more in mid-gap, and has (+2/+1) at 1.24 eV; (+1/0) at 1.80 eV. So a lower state on another site may have been missed.", "Another form of this crystal is 4 meV per atom lower, so this one may be unstable to a distortion that this supercell can't hold."]}, "run_times": {"this_property": ["Our DFT code, r²SCAN single point (56 atoms, 20 k-points): 24 s on 4 vCPUs (AMD EPYC 9R45).", "Our DFT code, HSE06 single point with band energies (56 atoms, 12 k-points, bands at 4 k-points): 3.5 min on 32 vCPUs (AMD EPYC).", "Our DFT code, r²SCAN single point with band energies (56 atoms, 48 k-points, bands at 4 k-points): 41 s on 4 vCPUs (AMD EPYC 9R45).", "Our DFT code, r²SCAN DFPT Γ-point phonons, permittivity and Born charges with their ground state (56 atoms, 40 k-points, further k-points of its own for the field's response): 7.0 min on 16 vCPUs (AMD EPYC).", "pydefect, finite-size charge corrections, 28 runs: 4 to 14 s each on 4 vCPUs, summing to 3.3 min.", "Its runs, timed or not, include those on the perfect crystal, and the semilocal search for the defect's structures."]}}